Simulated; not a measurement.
{"formula": "La5RhZn2", "space_group": "Pbam", "property": "optical response and colour of a metal", "method": {"name": "r²SCAN", "program": "dft", "known_error": "In our tests on 21 metals, its reflectance near 633 nm missed the measured one by 4 percentage points in the median, but by 19 to 28 in copper, TiN and AuAl₂, and in an earlier test by 38 in VN."}, "notes": ["The spectrum is that of independent particles, without local fields or spin–orbit coupling. The free electrons' damping isn't calculated, but taken as 0.1 eV. The transitions between bands are smeared by 0.1 eV, and their lifetimes, which would smooth peaks and dips, are left out.", "A reflectance is a flat surface's at normal incidence, and the colour is that of its mirror reflection in daylight. They and ε are means over polarisations. The film is free-standing and has that mean ε, and the sunlight is AM1.5G. The sphere is far smaller than the wavelength, and a value for a range is a mean over photon energy.", "r²SCAN misplaces the f levels of La, so the transitions from or to them are unreliable.", "The lowest plasmon is taken as the first energy at which ε₁ rises through zero with an ε₂ under 2, or under 5 if that zero is sharp. The strongest peak of energy loss can lie far higher. Over 8 eV ε₁ often grazes zero, so the plasmon can be many eV wide, and another zero could have counted. Its energy hasn't been tested against measurement."], "values": {"unscreened_plasma_energy_of_free_electrons_eV": 2.11, "least_unscreened_plasma_energy_over_polarisations_eV": 1.69, "polarisation_of_plasmon_and_onset": "along c", "lowest_plasmon_eV": 11.18, "interband_onset_eV": null, "reflectance_percent": {"450 nm": 54, "550 nm": 59, "633 nm": 60, "650 nm": 61}, "permittivity_at_633_nm": {"ε1": -6.0, "ε2": 19}, "interband_ε2": {"0.5 eV": 85, "0.75 eV": 50, "1 eV": 43, "1.25 eV": 34, "1.5 eV": 29, "2 eV": 19, "3 eV": 8.7, "5 eV": 5.6}, "plasmonic_quality_−ε1/ε2_at_633_nm": 0.31, "colour_CIELAB": {"L*": 82, "a*": -3, "b*": 5, "C*": 5}, "sunlight_absorbed_by_an_opaque_piece_percent": 39, "daylight_through_a_10_nm_film_percent": 24, "width_of_hyperbolic_range_eV": 0.0, "absorption_of_a_small_sphere_in_water_um2_per_um3": {"400 to 700 nm": 21, "700 to 1350 nm": 4.7}, "mean_interband_ε2_from_800_to_2500_nm": 45}, "structure": {"cell": {"a": 8.073, "b": 11.692, "c": 4.995}, "sites": [["La", "2a", 0, 0, 0], ["La", "4g", 0.1508, 0.2993, 0], ["La", "4h", 0.1758, 0.5911, 0.5], ["Rh", "2c", 0, 0.5, 0], ["Zn", "4h", 0.0659, 0.8486, 0.5]], "relaxed_in": "r²SCAN", "starting_structure": "a calculated one from the Alexandria database"}, "ground_state": {"method": "r²SCAN", "program": "dft", "energy_above_hull_meV_per_atom": 29, "magnetic_order": "none"}, "notes_on_the_results": {"notes": ["The free electrons' plasma energy is 2.11 eV (1.9 along a, 1.7 along b and 2.6 along c). The plasmon is given for light polarised along c, where the crystal conducts best. That polarisation's ε₁ first rises through zero at 3.20 eV, but with an ε₂ of 8.1 that is too damped to count as a plasmon. The lowest zero that is sharp, or has little loss, is the plasmon at 11.18 eV.", "For light polarised along c, the ε₂ of the transitions between bands is already over 1 at 0.3 eV, the lowest energy that is looked at, so no onset is given. A clear window, in which it stays under 1 just above the plasmon, is looked for only where the plasmon lies under 5 eV.", "At 633 nm, depending on the polarisation, it reflects 59% along a, 60% along b and 61% along c, a contrast of 2 points.", "The absorption of a small sphere of it in water has no strong, clear peak between 0.5 and 5 eV, but rises to 95 μm² per μm³ by 5 eV. The sphere's plasmon needs ε₁ near −3.5 and a small ε₂.", "From 3.21 eV to 3.70 eV, ε₁ is negative for one polarisation and positive for another, and that is the widest of several such stretches. But to count as hyperbolic it has to be larger in size than ε₂ in both, and no such range is 0.05 eV wide. Within that stretch it comes nearest at 3.52 eV, where ε is −2.1 + 8.4i along a, −3.2 + 8.7i along b and 0.89 + 9.1i along c."]}, "run_times": {"this_property": ["r²SCAN single point with independent-particle optics (16 atoms, 126 k-points, 63-point k-mesh for the optics, 355 bands, k·p interpolation between the k-points): 5.2 min on 4 vCPUs (Intel Xeon)."]}}